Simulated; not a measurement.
{"formula": "KSrCuBr4", "space_group": "P2_1/m", "property": "spin–orbit splittings at the band edges", "method": {"name": "r²SCAN with spin–orbit coupling", "program": "dft", "known_error": "In our tests on 11 semiconductors with no atom heavier than tellurium, r²SCAN's split-off energies were typically 5% under the measured ones (in Carrier and Wei, arXiv:cond-mat/0403409), while its gaps are usually too narrow, and its spin splittings have had only one test against measurement (Sakano et al., arXiv:1205.3005)."}, "notes": ["The bands, and so the gap, were made self-consistent with spin–orbit coupling, with no atom moved.", "The crystal has an inversion, which with time reversal keeps every level twofold, so no band's spins are split.", "Coordinates of k are in the reciprocal axes of the conventional cell.", "The remaining notes are on the crystal's structure and ground state.", "r²SCAN binds monovalent Cu in halides too weakly against divalent Cu and the metal, by 0.3 to 0.5 eV for each Cu atom in our tests against measurement. So it makes the real CuCl, CuBr and CuI unstable, and halides with less Cu too stable.", "r²SCAN+rVV10 puts Cu's and Ag's filled d levels too high, so such a compound's gap is typically 1 to 2 eV too narrow, and can close."], "values": {"r²SCAN_gap_without_the_coupling_eV": 2.88, "r²SCAN_gap_with_the_coupling_eV": 2.87, "valence_top_at": "zone-boundary point k = (0.5, 0, 0)", "conduction_bottom_at": "Γ", "valence_spin_splitting_meV": 0, "valence_spin_splitting_coefficient_α_eV_Å": 0, "conduction_spin_splitting_meV": 0, "conduction_spin_splitting_coefficient_α_eV_Å": 0}, "structure": {"cell": {"a": 6.877, "b": 7.184, "c": 8.862, "beta": 108.63}, "sites": [["K", "2e", 0.2353, 0.25, 0.0558], ["Sr", "2e", 0.2348, 0.25, 0.559], ["Cu", "2e", 0.7673, 0.25, 0.6844], ["Br", "2e", 0.569, 0.25, 0.4046], ["Br", "2e", 0.5851, 0.25, 0.8742], ["Br", "4f", 0.0145, 0.5077, 0.7325]], "relaxed_in": "r²SCAN+rVV10", "starting_structure": "a calculated one from the Alexandria database"}, "ground_state": {"method": "r²SCAN+rVV10", "program": "dft", "energy_above_hull_meV_per_atom": 29, "magnetic_order": "none"}, "notes_on_the_results": {"notes": ["Without the coupling, neither edge is a threefold level that lies clear of the other bands, so no split-off energy is given."]}, "run_times": {"this_property": ["r²SCAN single point, 2 runs (14 atoms): 15 s (24 k-points) and 19 s (96 k-points) on 4 vCPUs (Intel Xeon).", "r²SCAN single point with band energies (14 atoms, 24 k-points, bands at 76 k-points): 15 s on 16 vCPUs (Intel Xeon).", "r²SCAN single point with band energies (14 atoms, 24 k-points, bands at 21 k-points): 23 s on 4 vCPUs (Intel Xeon).", "r²SCAN+SOC single point with band energies (14 atoms, 24 k-points, with a search for the band edges over many further k-points): 19 s on 16 vCPUs (Intel Xeon).", "Together these used 13 vCPU-minutes."]}}